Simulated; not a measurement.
{"formula": "Ba2Pd6InAs", "space_group": "R-3m", "property": "relaxed structure and formation energy", "method": {"name": "r²SCAN", "program": "dft", "known_error": "On alloys and other crystals with few anions or none in our tests, it missed measured formation enthalpies by 0.05 eV per atom and volumes by 1.5% on average. Its competing phases and elements may have used any of our builds. Put on one zero, their energies agreed within 0.13 meV per atom in nine of ten, but about one magnetic run in fifty ended in another state."}, "notes": ["A learned potential took the relaxation's first steps, and DFT finished it. No distortion of lower symmetry was looked for, except any that an order of spins or orbitals brings, so the crystal may be unstable against one.", "The hull is built from a list of measured and predicted phases of these elements, in the same method. Most of those were relaxed by a learned potential and then loosely by DFT, which in a few left the potential's cell as it was.", "In our tests the cohesive energies of 22 transition metals missed by 0.4 eV per atom on average, and a compound carries its elements' errors in proportion.", "The states at the Fermi level are averaged over about 0.1 eV.", "Our list of phases has no other structure of this formula, so none was compared."], "structure": {"cell": {"a": 6.684, "c": 17.975}, "sites": [["Ba", "6c", 0, 0, 0.2791], ["Pd", "18h", 0.1373, 0.8627, 0.1179], ["In", "3a", 0, 0, 0], ["As", "3b", 0, 0, 0.5]], "relaxed_in": "r²SCAN", "before_relaxation": {"source": "a calculated one from the Alexandria database", "space_group": "R-3m", "cell": {"a": 6.732, "c": 18.253}, "sites": [["Ba", "6c", 0, 0, 0.2784], ["Pd", "18h", 0.1379, 0.8621, 0.1174], ["In", "3a", 0, 0, 0], ["As", "3b", 0, 0, 0.5]]}}, "values": {"formation_energy_eV_per_atom": -0.667, "energy_above_hull_meV_per_atom": 50, "cohesive_energy_eV_per_atom": 4.06, "band_gap_eV": 0.0, "states_at_fermi_level_per_eV_per_atom": 0.17, "unenhanced_sommerfeld_coefficient_mJ_per_K2_per_mol_of_atoms": 0.39, "density_g_per_cm3": 7.9, "volume_Å3_per_atom": 23.18, "magnetic_order": "none", "dimensions_of_bonding": 3, "is_polar": false, "nearest_neighbours_Å": {"Pd–As": 2.43, "Pd–In": 2.65, "Ba–Pd": 3.31}, "neighbours": {"Ba": "12 Pd (3 at 3.31, 6 at 3.55 and 3 at 3.84 Å), 1 As at 3.97 Å and 3 In at 3.98 Å [3 more As at 4.36 Å]", "Pd": "1 As at 2.43 Å, 1 In at 2.65 Å, 4 Pd (2 at 2.75 and 2 at 2.87 Å) and 4 Ba (1 at 3.31, 2 at 3.55 and 1 at 3.84 Å)", "In": "6 Pd at 2.65 Å and 6 Ba at 3.98 Å [icosahedron]", "As": "6 Pd at 2.43 Å and 2 Ba at 3.97 Å"}, "lowest_mixture_of_other_formulas": [{"formula": "BaPd2", "space_group": "Fd-3m", "share_of_atoms": 0.3, "formation_energy_eV_per_atom": -0.648, "structure_is_from": "the Materials Project"}, {"formula": "Pd2In", "space_group": "Pnma", "share_of_atoms": 0.3, "formation_energy_eV_per_atom": -0.566, "structure_is_from": "the Materials Project"}, {"formula": "BaPd3As", "space_group": "I4_1md", "share_of_atoms": 0.25, "formation_energy_eV_per_atom": -0.769, "structure_is_by_analogy": true}, {"formula": "BaPdAs", "space_group": "P-6m2", "share_of_atoms": 0.15, "formation_energy_eV_per_atom": -1.069, "structure_is_from": "the Materials Project"}], "energy_above_that_mixture_meV_per_atom": 50}, "notes_on_the_results": {"notes": ["The formation energy is relative to bcc Ba, fcc Pd (ferromagnetic in r²SCAN, unlike the real metal; the moments lower that metal by about 10 meV per Pd atom), tetragonal In and black As (not its usual form).", "No lower state came from starting with parallel spins.", "It has no gap, as the valence and conduction bands overlap, by at least 0.21 eV."]}, "run_times": {"relaxation_and_ground_state": ["The learned potential PET-MAD, first guess at the structure, which DFT may not use (10 atoms): 15 s on 4 vCPUs (AMD EPYC).", "r²SCAN single point, 5 runs (10 atoms): from 9 s (162 k-points, light settings) to 19 s (432 k-points) on 4 vCPUs (AMD EPYC), summing to 70 s.", "r²SCAN relaxation (10 atoms, 196 k-points, 5 steps): 11 s on 16 vCPUs (AMD EPYC).", "r²SCAN single point with band energies, 2 runs (10 atoms, 6×6×6 k-mesh): 18 s (bands at 361 k-points) and 28 s (bands at 111 k-points) on 16 vCPUs.", "r²SCAN single point with band energies (10 atoms, 6×6×6 k-mesh, bands at 21 k-points): 23 s on 4 vCPUs (AMD EPYC).", "Together these used 22 vCPU-minutes."]}}